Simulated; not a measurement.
{"formula": "KCdBe2F8", "space_group": "C2/m", "property": "effective masses", "method": {"name": "r²SCAN without spin–orbit coupling or phonons, as the bare bands' conductivity masses, averaged over each edge's carriers at 300 K", "program": "The DFT code and BoltzTraP2 26.3.1"}, "notes": ["A carrier's mass is the harmonic mean over directions.", "The distance to the next band is the least at one k-point, among the states within 0.1 eV of the edge.", "A density-of-states mass is that of one band with both spins which would hold as many carriers.", "The moments are held in their order, which a real crystal may have lost at 300 K. Another order, even of nearly the same energy, can halve or double a heavy mass.", "Values are capped at 50 mₑ. A heavier mass is only rough, and the interpolation's noise can make it far too light.", "Coordinates of k are in the reciprocal axes of the conventional cell.", "The remaining notes are on the crystal's structure and ground state.", "Where the moments lie on non-metals, the gap in r²SCAN can be far narrower than a hybrid functional's.", "r²SCAN can choose the wrong magnetic order, or give one to a crystal that really has none."], "caution": "Some of these results are doubtful; see the notes after them.", "structure": {"cell": {"a": 8.558, "b": 5.763, "c": 7.616, "beta": 127.55}, "sites": [["K", "2a", 0, 0, 0], ["Cd", "2c", 0, 0, 0.5], ["Be", "4i", 0.4604, 0, 0.6955], ["F", "4i", 0.2549, 0, 0.4714], ["F", "4i", 0.3838, 0, 0.8447], ["F", "8j", 0.0807, 0.2811, 0.7452]], "relaxed_in": "r²SCAN", "starting_structure": "a calculated one from the Alexandria database"}, "values": {"electron_mass_mₑ": 14, "electron_masses_by_direction_mₑ": {"at 4° from [101]": 5.0, "at 5° from [10−1]": "over 50", "along b": "over 50"}, "electron_density_of_states_mass_mₑ": 13, "effective_density_of_conduction_states_at_300_K_per_cm3": 1.2e+21, "conduction_bottom_at": "zone-boundary point k = (1, 0, −1)", "distance_to_the_next_conduction_band_of_its_spin_eV": "over 5", "distance_to_the_conduction_bottom_of_the_other_spin_eV": "over 5", "hole_mass_mₑ": 3.0, "hole_masses_by_direction_mₑ": {"along b": 1.3, "normal to the ab plane": 5.0, "along a": 41}, "hole_density_of_states_mass_mₑ": 4.6, "effective_density_of_valence_states_at_300_K_per_cm3": 2.5e+20, "valence_top_at": "zone-boundary point k = (0, 0, 0.5)", "distance_to_the_next_valence_band_of_its_spin_eV": 0.1, "distance_to_the_valence_top_of_the_other_spin_eV": 0.01}, "ground_state": {"method": "r²SCAN", "program": "dft", "energy_above_hull_meV_per_atom": 50, "magnetic_order": "ferromagnetic", "kind_of_order_is_decided_in_this_method": false}, "notes_on_the_results": {"notes": ["Electrons, whose edge lies at the zone-boundary point k = (1, 0, −1): 5.02 mₑ at 4° from [101], 100 at 5° from [10−1] and 160 along b, with a harmonic mean of 13.9. Their density-of-states mass, that of one band with both spins which would hold as many carriers as all their valleys do, is 13.1 mₑ. At the edge's own wavevector, the next band of its spin lies 6.66 eV higher. Among the states within 0.1 eV of the edge, that vertical distance falls to about 5.19 eV. The other spin's edge lies about 5.21 eV higher.", "The gap of these bands, 1.14 eV, is well under HSE06's, 2.73, so their edges may be other states than the real ones, or have other shapes.", "The remaining notes are on the crystal's structure and ground state.", "The crystal's relaxation moved far from the starting structure.", "The magnetic order is undecided, since the lowest states are too close to rank with confidence.", "The gap depends on the order: in r²SCAN and on the same k-points, another state, with opposed spins and no net moment, has a gap that is 0.06 eV wider."], "on_the_method": {"known_error": "We have no test on magnets or on bands as narrow as its electrons', whose masses depend strongly on the functional, and whose real carriers often hop as small polarons."}}, "run_times": {"this_property": ["r²SCAN single point with band energies, 5 runs (12 atoms, 288 k-points, spin-polarised): from 13 s (bands at 14 k-points) to 39 s (bands at 293 k-points) on 16 vCPUs (Intel Xeon), summing to 2.3 min.", "BoltzTraP2, band interpolation and Boltzmann transport (12 atoms, 7 bands, 381 irreducible k-points): 11 s on 4 vCPUs (AMD EPYC).", "Together these used 37 vCPU-minutes."]}}